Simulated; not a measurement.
{"formula": "Mg2C3", "space_group": "C2/m", "property": "point defect", "of": {"defect": "Si on C's site", "site": ["C", "2a", 0, 0, 0]}, "method": {"name": "HSE06 supercell at one k-point, with the atoms held where r²SCAN left them after a search in PBEsol, and corrected for its size", "program": "VASP 6.6.1, with our DFT code for the band gap and the permittivities, and pydefect 0.10.1 for the correction", "known_error": "This sort of defect wasn't checked systematically, but donors' levels deeper than 0.1 eV were 0.3 eV from measured ones on average, and anion vacancies' 0.5 eV."}, "notes": ["An electron that might trap itself beside it wasn't sought. Only the nearest neighbours are listed, so longer bonds may be left out.", "The remaining notes are on the crystal's structure and ground state.", "The gap in r²SCAN is typically 20 to 30% too narrow, by our tests."], "caution": "Some of these results are doubtful; see the notes after them.", "structure": {"cell": {"a": 4.773, "b": 4.678, "c": 5.012, "beta": 104.31}, "sites": [["Mg", "4i", 0.3083, 0, 0.6984], ["C", "2a", 0, 0, 0], ["C", "4i", 0.1957, 0, 0.2386]], "relaxed_in": "r²SCAN", "starting_structure": "a calculated one from the Materials Cloud three-dimensional crystals database, as copied in the data set Massive Atomic Diversity"}, "values": {"host_band_gap_eV": 2.3, "stable_charges": [0, -1, -2], "transition_levels": [{"charges": "0/-1", "above_valence_band_eV": 1.62, "below_conduction_band_eV": 0.68}, {"charges": "-1/-2", "above_valence_band_eV": 1.9, "below_conduction_band_eV": 0.4}]}, "ground_state": {"method": "r²SCAN", "program": "our DFT code", "energy_above_hull_meV_per_atom": 112, "magnetic_order": "none"}, "notes_on_the_results": {"notes": ["Charges from +2 to −2 were calculated, in a supercell of 80 atoms whose images lie 9.6 Å apart. There, at one mean-value k-point, away from Γ, VASP relaxed 14 defect structures with PBEsol, and then, with r²SCAN, the best at each charge that the defect held. A relaxation stops, often at its first step in the second functional, once it is predicted to gain under 4 meV more in the first or 8 meV in the second, and that gain is counted. One that runs out of steps may have up to 50 meV left. The size correction (after Kumagai and Oba) uses a static permittivity of 13 to 20 by axis. Of two sites it is on the one that is lowest at a charge of 0, by 0.16 eV in PBEsol. Its other charges were started only there, and on another site its levels may differ.", "VASP then ran HSE06 on four of the defect's structures and on the perfect cell, with the atoms held. Those are the states that were stable in r²SCAN or might become so, and the hybrid hasn't tested any other charge. The valence-band top is the perfect cell's highest level, moved by r²SCAN's step from its k-point to the true top, and the gap of 2.3 eV is HSE06's by our DFT code.", "A carrier is widely spread in the hybrid. In so small a cell its exchange with itself and the size correction then make its level too deep, so that isn't settled.", "A charge of +1 isn't counted, since its last carriers are probably the band's own, which only so small a cell holds near the defect.", "As the Fermi level rises through the gap, the defect's charge seems to go from +1 to 0, then −1, then −2. (+1/0) isn't settled, and came out 0.25 eV above the valence-band top and 2.05 eV below the conduction-band bottom. (0/−1) lies 1.62 eV above the valence-band top and 0.68 eV below the conduction-band bottom. (−1/−2) lies 1.90 eV above the valence-band top and 0.40 eV below the conduction-band bottom.", "Counting from the valence-band top, the study from r²SCAN's energies, in the same gap, has (0/−1) at 1.70 eV; (−1/−2) at 2.10 eV.", "At a charge of 0, it has 2 C at 1.67 Å, where C had 2 C at 1.32 Å. At a charge of −1, with one unpaired electron and 70% of the atoms' spin on one Si, two C and one Mg, it has 2 C at 1.72 Å, where C had 2 C at 1.32 Å, and lies 0.4 Å off the site. At a charge of +1, with one unpaired electron and 75% of the atoms' spin on eight C, it has 3 C at 1.72 to 1.99 Å, where C had 2 C at 1.32 Å, and lies 0.6 Å off the site. At a charge of −2, it has 2 C at 1.75 to 1.78 Å, where C had 2 C at 1.32 Å, and lies 0.6 Å off the site.", "At a charge of +1 a carrier has a wide orbital, which in so small a cell gains up to 0.15 eV too much by exchange with itself, so it may be bound that much less.", "The remaining notes are on the crystal's structure and ground state.", "Another structure of this formula, one from the Materials Project in space group Pnnm, lies 53 meV per atom below the crystal."]}, "run_times": {"this_property": ["Our DFT code, r²SCAN single point (5 atoms, 192 k-points): 5 s on 4 vCPUs (AMD EPYC).", "Our DFT code, HSE06 single point with band energies (5 atoms, 192 k-points, bands at 5 k-points): 20 s on 16 vCPUs (AMD EPYC).", "Our DFT code, r²SCAN single point with band energies (5 atoms, 405 k-points, bands at 4 k-points): 7 s on 4 vCPUs (AMD EPYC).", "Our DFT code, r²SCAN DFPT Γ-point phonons, permittivity and Born charges with their ground state (5 atoms, 288 k-points, further k-points of its own for the field's response): 14 s on 16 vCPUs (AMD EPYC).", "pydefect, finite-size charge corrections, 26 runs: 2 to 8 s each on 4 vCPUs, summing to 91 s.", "Its runs, timed or not, include those on the perfect crystal, and the semilocal search for the defect's structures."]}}